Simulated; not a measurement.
{"formula": "Y2NiSe", "space_group": "Cmcm", "property": "Bader charges", "method": {"name": "r²SCAN, with Bader's analysis of the density", "program": "our DFT code", "known_error": "In our tests on over 100 crystals, our DFT code's and VASP's mean charges of an element differed by 0.01 e in the median, and by about 0.3 e at most, in perchlorates, where our DFT code's match a calculation with all the electrons."}, "notes": ["Sites are numbered by element in the order of the structure's list, and are given only where an element's atoms differ by 0.05 e or more.", "A Bader charge is not an oxidation state: in a salt it's usually smaller, and in an alloy it also counts how the atoms share the space.", "Our own script averages the atoms' charges, and gives any maximum of the density on a bond between two like atoms of a non-metal or metalloid to those atoms.", "Electrons between the atoms, as in an electride, count as an atom's unless the density has a maximum there."], "values": {"mean_charges_e": {"Y": 1.6, "Ni": -1.63, "Se": -1.58}, "charges_of_unlike_sites_e": {"Y1": 1.54, "Y2": 1.66}, "mean_basin_volumes_Å3": {"Y": 16.6, "Ni": 25.2, "Se": 30.5}}, "structure": {"cell": {"a": 3.909, "b": 22.059, "c": 4.128}, "sites": [["Y", "4c", 0, 0.0615, 0.25], ["Y", "4c", 0, 0.3264, 0.25], ["Ni", "4c", 0, 0.4654, 0.25], ["Se", "4c", 0, 0.1931, 0.25]], "relaxed_in": "r²SCAN", "starting_structure": "a calculated one from the Alexandria database"}, "ground_state": {"method": "r²SCAN", "program": "our DFT code", "energy_above_hull_meV_per_atom": 46, "magnetic_order": "none"}, "run_times": {"this_property": ["Our DFT code, r²SCAN single point with Bader charges (8 atoms, 560 k-points): 43 s on 4 vCPUs (AMD EPYC)."]}}